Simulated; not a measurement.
{"formula": "LaScIn", "space_group": "P4/nmm", "property": "magnetic ground state among collinear orders", "method": {"name": "r²SCAN", "program": "dft", "known_error": "On metals with no moment on V to Ni or in an f shell in our tests, it told rightly whether a magnet has a net moment or is an antiferromagnet in 4 of 7, gave moments to 7 of 18 that have no magnetic order, and made weak magnets' moments several times too large. Its competing phases and elements may have used any of our builds. Put on one zero, their energies agreed within 0.13 meV per atom in nine of ten, but about one magnetic run in fifty ended in another state."}, "notes": ["The moments are spins alone, and a site's is that within a sphere whose radius is about 0.4 of its atom's shortest bond.", "The polarisation is averaged over about 0.1 eV.", "r²SCAN can give a metal moments that are too large, or that the real one lacks, and can choose the wrong order."], "caution": "Some of these results are doubtful; see the notes after them.", "structure": {"origin_choice": 2, "cell": {"a": 4.77, "c": 7.949}, "sites": [["La", "2c", 0.25, 0.25, 0.3452], ["Sc", "2a", 0.75, 0.25, 0], ["In", "2c", 0.25, 0.25, 0.7678]], "relaxed_in": "r²SCAN", "starting_structure": "a calculated one from the Alexandria database"}, "values": {"magnetic_order": "ferromagnetic", "kind_of_order_is_decided_in_this_method": true, "net_moment_μB_per_formula_unit": 1.06, "magnetisation_T": 0.14, "site_moments_μB": {"La": 0.24, "Sc": 0.35, "In": -0.08}, "spin_polarisation_at_fermi_level_percent": 79, "list_of_orders": [{"order": "parallel spins", "energy_meV_per_magnetic_atom": 0}, {"order": "spins opposed in all of the La–La pairs at 6.44 Å (no moment on Sc)", "energy_meV_per_magnetic_atom": 45}, {"order": "another order (0.1 μB on La)", "energy_meV_per_magnetic_atom": 47}, {"order": "La opposed to Sc (spins opposed in none of the Sc–Sc pairs at 3.37 Å, all of the La–Sc pairs at 3.64 Å and none of the La–La pairs at 6.44 Å) (0.2 μB on Sc)", "energy_meV_per_magnetic_atom": 48}]}, "ground_state": {"method": "r²SCAN", "program": "dft", "energy_above_hull_meV_per_atom": 6}, "notes_on_the_results": {"notes": ["By their coarse meshes of k-points, the list's energies can be several meV off.", "This is the lowest state found from 13 collinear starts. The list's distances and energies, per La or Sc atom, are from rougher runs with fewer k-points, on the structure relaxed from parallel spins. The list leaves out further states, from +49 up."]}}